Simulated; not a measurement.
{"formula": "PuSnOSe2", "space_group": "P4/nmm", "property": "orbital make-up of the electronic states", "method": {"name": "r²SCAN+rVV10, with Löwdin's projections of the states", "program": "our DFT code", "known_error": "In our tests on 61 crystals, our DFT code and VASP agreed within 0.05 eV on a centre and 1 point on a share nine times in ten, but another choice of orbitals often changes a share by 10 to 60% of itself, and typically moves a centre by 0.1 eV, or by 0.3 for an early metal's d and 0.7 for a metal's p."}, "notes": ["Our DFT code projects the states on free atoms' orbitals, made orthogonal by Löwdin's method, and our own script averages over energy, so counts and shares are approximate.", "A shell's centre is the mean energy of the middle 80% of its filled states, over all its element's atoms, and its marks are the means around their 10% and 90% points. Its count includes its share of the bonds, so a formally empty shell has one too.", "What a shell has below the lowest energy that is counted, as in the 2s bands of N, O and F, is left out, so its count can be short.", "Energies are from the Fermi level, and states are counted down to −12 eV, or −17 for Sn 5s. A shell may have gaps between its marks, so its centre is a mean and needn't be a level. Weight in a distant band can pull a mark far out, and the centre too.", "In reality the 5f states of Pu are much changed by spin–orbit coupling and by correlation, which are left out, so their figures are only a rough guide.", "Densities of states are of both spins, and are converged to about 5%, except beside narrow peaks and in dips. Those at the Fermi level are averaged over about 0.1 eV, so beside a steep edge they take in its tail.", "The rest of the states lies in shells that aren't named, such as most elements' outer s, or in no orbital, as between the atoms. Most metals' empty p shells aren't projected on, so their neighbours' counts and shares take in part of that weight.", "The d shell of Pu is wide enough to take in part of the neighbours' states, so its weight in the filled states and at the Fermi level can be too high.", "These states are calculated without spin–orbit coupling, which would split Se 4p and Sn 5p.", "The remaining notes are on the crystal's structure and ground state.", "One compound that might be among its lowest competing phases, Pu₃O₃Se₂ (structure by analogy, space group Pnma, with 32 atoms in its primitive cell), went uncalculated, so the energy above the hull may be too low.", "A partly filled 5f shell has several states in r²SCAN, and a calculation can end in one that is up to 0.1 eV per atom above the lowest, with another gap and another ranking of the magnetic orders.", "r²SCAN puts the filled 5f levels of plutonium too high and the empty ones too low, which can close a gap, and then makes its magnetic order unreliable.", "r²SCAN+rVV10 can give a metal moments that are too large, or that the real one lacks, and can choose the wrong order."], "caution": "The crystal's structure or ground state is in some doubt; see the notes after the results.", "structure": {"origin_choice": 2, "cell": {"a": 3.962, "c": 13.986}, "sites": [["Pu", "2c", 0.25, 0.25, 0.0877], ["Sn", "2c", 0.25, 0.25, 0.6219], ["O", "2a", 0.75, 0.25, 0], ["Se", "2c", 0.25, 0.25, 0.3913], ["Se", "2c", 0.25, 0.25, 0.8149]], "relaxed_in": "r²SCAN+rVV10", "starting_structure": "a calculated one from the Alexandria database"}, "values": {"filled_shells": {"Pu 6d": {"electrons_per_atom": 1.4, "centre_eV": -4.38, "lower_mark_eV": -5.9, "upper_mark_eV": -1.8}, "Pu 5f": {"electrons_per_atom": 5.0, "centre_eV": -1.66, "lower_mark_eV": -3.5, "upper_mark_eV": -0.6}, "Sn 5s": {"electrons_per_atom": 1.7, "centre_eV": -6.41, "lower_mark_eV": -10.8, "upper_mark_eV": -0.8}, "Sn 5p": {"electrons_per_atom": 1.5, "centre_eV": -3.75, "lower_mark_eV": -5.7, "upper_mark_eV": -1.2}, "O 2p": {"electrons_per_atom": 4.7, "centre_eV": -4.8, "lower_mark_eV": -5.8, "upper_mark_eV": -2.9}, "Se 4p": {"electrons_per_atom": 4.5, "centre_eV": -3.06, "lower_mark_eV": -6.1, "upper_mark_eV": -1.4}}, "states_at_the_fermi_level_per_eV_per_atom": 0.51, "mean_states_per_eV_per_atom_in_ranges_from_the_fermi_level": {"−1.5 to 0 eV": 0.55, "−0.3 to 0 eV": 0.46, "0 to 0.3 eV": 0.94, "0 to 1.5 eV": 0.44}, "shares_at_the_fermi_level_percent": {"Pu 5f": 56, "Se 4p": 20, "Sn 5s": 11, "Sn 5p": 6, "Pu 6d": 2, "O 2p": 2, "the rest": 3}, "states_at_the_fermi_level_per_eV_per_atom_of_its_element": {"Pu 6d": 0.061, "Pu 5f": 1.42, "Sn 5s": 0.27, "Sn 5p": 0.16, "O 2p": 0.047, "Se 4p": 0.26}}, "ground_state": {"method": "r²SCAN+rVV10", "program": "our DFT code", "energy_above_hull_meV_per_atom": 0, "magnetic_order": "ferromagnetic", "kind_of_order_is_decided_in_this_method": false}, "notes_on_the_results": {"notes": ["Within 1.5 eV of the Fermi level the density of states, per eV and atom and averaged over about 0.1 eV, is highest (1.21) at +0.30 eV. It stays above half of that from +0.03 to +0.53 eV. Within 1.5 eV of the Fermi level it is lowest (0.018) at +1.10 eV.", "The remaining notes are on the crystal's structure and ground state.", "The ground state's moments on plutonium are the spins alone, without the orbital moments that spin–orbit coupling brings. The real moments on plutonium, and their order, may be quite different, or they may vanish.", "The magnetic order is undecided, since an order that lay near or below parallel spins in rougher runs has no final run on this structure.", "A distortion to a lower symmetry shifts atoms by up to 0.01 Å, which is averaged out in the structure that is given."]}, "run_times": {"this_property": ["Our DFT code, r²SCAN+rVV10 single point with density of states (40 atoms, 112 k-points, 588-point k-mesh for the density of states, spin-polarised): 26 min on 16 vCPUs (Intel Xeon)."]}}